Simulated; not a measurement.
{"formula": "Mg3Ag2Al", "space_group": "P4/mmm", "property": "electric field gradients and quadrupole couplings", "method": {"name": "r²SCAN", "program": "our DFT code", "known_error": "In our tests on 74 crystals, 83 quadrupole couplings of various elements lay typically 10% from the measured ones, and within 25% four times in five, though small ones can be far off."}, "notes": ["The gradients are for atoms at rest. Vzz is the tensor's principal value of largest size. A coupling is the size of eQVzz/h, for the isotope's tabulated quadrupole moment Q (Stone, IAEA, INDC(NDS)-0833, 2021). A site's number counts its element's sites in the structure's order."], "caution": "Some of these results are doubtful; see the notes after them.", "structure": {"cell": {"a": 3.33, "c": 9.921}, "sites": [["Mg", "1a", 0, 0, 0], ["Mg", "2g", 0, 0, 0.3247], ["Ag", "2h", 0.5, 0.5, 0.1661], ["Al", "1d", 0.5, 0.5, 0.5]], "relaxed_in": "r²SCAN", "starting_structure": "a calculated one from the Alexandria database"}, "values": {"sites": {"Mg1": {"Vzz_1e21_V_per_m2": 0.05, "asymmetry": 0.0, "isotope": "25Mg", "quadrupole_coupling_size_MHz": 0.251, "highest_NQR_line_MHz": 0.075}, "Mg2": {"Vzz_1e21_V_per_m2": -0.07, "asymmetry": 0.0, "isotope": "25Mg", "quadrupole_coupling_size_MHz": 0.342, "highest_NQR_line_MHz": 0.102}, "Ag": {"Vzz_1e21_V_per_m2": null}, "Al": {"Vzz_1e21_V_per_m2": -0.43, "asymmetry": 0.0, "Vzz_axis": "along c", "isotope": "27Al", "quadrupole_coupling_size_MHz": 1.53, "highest_NQR_line_MHz": 0.46}}}, "ground_state": {"method": "r²SCAN", "program": "our DFT code", "energy_above_hull_meV_per_atom": 55, "magnetic_order": "none"}, "repeats": [{"of": "a calculation of field gradients", "report": ["Where the record gives no value, any figure that this repeat has for it isn't a value either.", "Electric field gradients at Al, by VASP in r²SCAN, for the crystal at rest. Vzz is the tensor's principal value of largest size, in 10²¹ V/m², and η its asymmetry. C_Q is the size of eQVzz/h, for ²⁷Al, which has spin 5/2 and Q = +146.6 mb. Every atom is held where it was in our DFT code's calculation of the field gradients.", "Al: Vzz = −0.44 along c and η = 0, so ²⁷Al has C_Q = 1.57 MHz and its highest NQR line at 0.470 MHz. A coarser mesh of k-points changes it by 13%.", "Vzz at other sites: Mg1 +0.06, Mg2 −0.08, Ag +0.40. Vzz at Ag is unsure, since it changes much with the k-points.", "In our tests in r²SCAN, gradients of under 10²¹ V/m² differed between the two codes by 0.09 × 10²¹ or more at one site in ten.", "The number of sites follows from the structure, which the repeat holds, so it isn't checked."]}], "notes_on_the_results": {"notes": ["In 10²¹ V/m², Vzz comes out as +0.36 (asymmetry 0.00) at Ag. That isn't given as a value, since it changes much with the k-points.", "At Al, a coarser mesh of k-points changes the gradient by 14%.", "By Löwdin's projections, Al's p orbital along the axis of Vzz holds 1.18 electrons, and the two across it 0.94 each on average. These counts move charge from anions to cations, so they compare only between sites with like neighbours, and to about 0.03 electron. In our tests such counts followed large changes of a gradient, but not always those of about 10%.", "At Mg1 and Mg2, a coarser mesh of k-points may change the gradient by up to a quarter, or by 0.04 × 10²¹ V/m² where it is small.", "The remaining notes are on the crystal's structure and ground state.", "The crystal lies 55 meV per atom above another structure of this formula, one built by analogy with a form of Mg₃Pt₂Al, in space group Fd-3m."]}, "run_times": {"this_property": ["Our DFT code, r²SCAN single point with electric field gradients (6 atoms, 3,468 k-points): 11 s on 16 vCPUs (Intel Xeon).", "Our DFT code, r²SCAN single point with electric field gradients (6 atoms, 1,800 k-points): 15 s on 4 vCPUs (Intel Xeon).", "Our DFT code, r²SCAN single point (6 atoms, 768 k-points): 14 s on 4 vCPUs (Intel Xeon).", "Together these used 4.9 vCPU-minutes."]}}